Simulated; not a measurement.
{"formula": "Ba2CuZnO4", "space_group": "P4/mmm", "property": "infrared spectrum", "method": {"name": "r²SCAN, from the harmonic vibrations at Γ and the Born charges, with those charges from Berry phases, and with the electronic permittivity in HSE06", "program": "dft", "known_error": "In our tests of r²SCAN on 200 measured infrared and Raman lines of 41 crystals, half of the frequencies were within 1.6% and nine in ten within 7%, soft ones worst, but no intensity was compared with a measurement; none of those tests was on a magnet."}, "notes": ["In our tests HSE06's electronic permittivity was 5% below the measured one in MnO, and 7 to 25% below PBEsol+U's in four oxides.", "By symmetry, the optical modes are 2A1g + 2Eg, seen in Raman spectra alone; 4A2u + 5Eu, seen in infrared spectra alone; and B2u, seen in neither.", "Only a few kinds of bond are examined in naming a mode's motion, so it may also stretch others.", "The lines are at their harmonic, transverse frequencies. Stability away from Γ wasn't calculated. Intensities are areas, averaged over directions and for a mole of the formula as it's written. A relative one has the largest as 100, and is null where symmetry forbids the line. Brackets give the direction of the field that is absorbed. Only the main shares of the kinetic energy are given.", "The remaining notes are on the crystal's structure and ground state.", "r²SCAN can choose the wrong magnetic order, or give one to a crystal that really has none."], "caution": "The crystal's structure or ground state is in some doubt; see the notes after the results.", "structure": {"cell": {"a": 3.884, "c": 9.271}, "sites": [["Ba", "2g", 0, 0, 0.2036], ["Cu", "1c", 0.5, 0.5, 0], ["Zn", "1d", 0.5, 0.5, 0.5], ["O", "2f", 0, 0.5, 0], ["O", "2h", 0.5, 0.5, 0.3117]], "relaxed_in": "r²SCAN", "starting_structure": "a calculated one from the Alexandria database"}, "values": {"infrared_active_lines": 9, "strongest_line_cm-1": 553, "its_intensity_km_per_mol": 1020, "total_intensity_km_per_mol": 3961, "highest_polar_longitudinal_frequency_cm-1": 814, "lines": [{"frequency_cm-1": 72, "symmetry": "Eg", "relative_intensity": null, "raman_active": true, "kinetic_energy": "Ba 86%"}, {"frequency_cm-1": 85, "symmetry": "Eu (⊥ c)", "relative_intensity": 10, "raman_active": false, "kinetic_energy": "Zn 66%, O 16%"}, {"frequency_cm-1": 115, "symmetry": "A2u (∥ c)", "relative_intensity": 6, "raman_active": false, "kinetic_energy": "Zn 46%, Cu 26%, O 23%"}, {"frequency_cm-1": 129, "symmetry": "Eg", "relative_intensity": null, "raman_active": true, "kinetic_energy": "O 86%"}, {"frequency_cm-1": 145, "symmetry": "Eu (⊥ c)", "relative_intensity": 20, "raman_active": false, "kinetic_energy": "Cu 54%, Ba 27%, O 18%"}, {"frequency_cm-1": 155, "symmetry": "A2u (∥ c)", "relative_intensity": 6, "raman_active": false, "kinetic_energy": "Cu 56%, Ba 33%"}, {"frequency_cm-1": 163, "symmetry": "A1g", "relative_intensity": null, "raman_active": true, "kinetic_energy": "Ba 100%"}, {"frequency_cm-1": 221, "symmetry": "Eu (⊥ c)", "relative_intensity": 60, "raman_active": false, "kinetic_energy": "O 79%, Zn 20%"}, {"frequency_cm-1": 232, "symmetry": "B2u", "relative_intensity": null, "raman_active": false, "kinetic_energy": "O 100%"}, {"frequency_cm-1": 333, "symmetry": "Eu (⊥ c)", "relative_intensity": 71, "raman_active": false, "kinetic_energy": "O 86%"}, {"frequency_cm-1": 368, "symmetry": "A2u (∥ c)", "relative_intensity": 53, "raman_active": false, "kinetic_energy": "O 91%"}, {"frequency_cm-1": 553, "symmetry": "Eu (⊥ c)", "relative_intensity": 100, "raman_active": false, "kinetic_energy": "O 87%"}, {"frequency_cm-1": 667, "symmetry": "A1g", "relative_intensity": null, "raman_active": true, "kinetic_energy": "O 100%", "motion": "stretches Zn–O"}, {"frequency_cm-1": 772, "symmetry": "A2u (∥ c)", "relative_intensity": 62, "raman_active": false, "kinetic_energy": "O 68%, Zn 32%", "motion": "stretches Zn–O"}]}, "ground_state": {"method": "r²SCAN", "program": "dft", "energy_above_hull_meV_per_atom": 81, "magnetic_order": "antiferromagnetic"}, "notes_on_the_results": {"notes": ["The Born charges, as means over directions and each element's atoms, are 2.68 for Ba, 1.90 for Cu, 1.05 for Zn and −2.08 for O. A line's dipole needn't follow from the mean Born charges, since their principal values run from 0.62 to 2.54 for Cu, from 0.35 to 2.45 for Zn and from −3.06 to −1.60 for O.", "The remaining notes are on the crystal's structure and ground state.", "Without a U, the gap in r²SCAN of a compound with moments on an open d shell can be several times too narrow."]}, "run_times": {"this_property": ["r²SCAN finite-difference Γ-point phonons with their ground state (16 atoms, 100 k-points, spin-polarised): 2.7 min on 16 vCPUs (Intel Xeon).", "r²SCAN single point with Berry-phase polarisation, 13 runs (16 atoms, 7×7×7 k-mesh, spin-polarised): 25 s to 1.8 min each on 16 vCPUs (Intel Xeon), summing to 12 min.", "HSE06 single point (16 atoms, 32 k-points, spin-polarised): 34 s on 16 vCPUs (Intel Xeon).", "HSE06 DFPT permittivity and Born charges with their ground state (16 atoms, 32 k-points, further k-points of its own for the field's response, spin-polarised): 3.8 min on 32 vCPUs (Intel Xeon).", "Together these used 6.0 vCPU-hours."]}}